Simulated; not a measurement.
{"formula": "NaAlGe", "space_group": "P4/nmm", "property": "Seebeck coefficient against doping and temperature", "of": {"carriers": "holes"}, "method": {"name": "Boltzmann equation at a constant relaxation time, on r²SCAN's bands with spin–orbit coupling", "program": "The DFT code and BoltzTraP2 26.3.1", "known_error": "In our tests on six undoped semimetals at 300 K, it had the wrong sign in four, and missed the measured coefficients by 9 to 177 μV/K. In later tests with the DFT code on ScAs and WSi₂, whose bands overlap by over 1 eV, it had the right signs, and missed their small coefficients by up to 7 μV/K. Our only test on a doped crystal whose bands overlap by over 0.1 eV in r²SCAN was Cu₃SbSe₄, which is really a semiconductor, and there it missed measured coefficients by up to 340 μV/K."}, "notes": ["BoltzTraP2 interpolated the bands from 587 k-points that symmetry leaves distinct, and misses further points near the edges by about 7 meV.", "Each mass is that of one parabolic band with as many holes and the same conductivity or Seebeck coefficient. Those are of the holes alone, and count the undoped crystal's own among them.", "While one sign of carrier conducts, the coefficient depends on how the relaxation time changes with energy, and not on its length. The second set of values has scattering in proportion to the density of states, which in doped crystals missed measurements by more, nearly always falling short, and sometimes had the wrong sign. Among undoped semimetals it had the measured sign in CoSi, NbP, NbAs, TaAs and ScAs, but on r²SCAN's bands not in Fe₂VAl.", "Doping only moves the Fermi level in the static crystal's bands, which is crude at 10²¹ per cm³. Phonon drag and polarons are left out, and whether the crystal can be so doped or so heated isn't calculated."], "caution": "Some of these results are doubtful; see the notes after them.", "structure": {"origin_choice": 2, "cell": {"a": 4.144, "c": 7.357}, "sites": [["Na", "2c", 0.25, 0.25, 0.3614], ["Al", "2a", 0.75, 0.25, 0], ["Ge", "2c", 0.25, 0.25, 0.7863]], "relaxed_in": "r²SCAN", "starting_structure": "a measured one from the Crystallography Open Database"}, "values": {"net_doping_per_cm3": [1e+18, 1e+19, 1e+20, 1e+21], "seebeck_coefficient_microvolt_per_K": {"300 K": [36, 37, 43, 35], "600 K": [51, 52, 60, 62], "900 K": [50, 52, 61, 74]}, "seebeck_coefficient_with_scattering_by_density_of_states_microvolt_per_K": {"300 K": [-44, -42, -27, 40], "600 K": [-54, -54, -45, 49], "900 K": [-40, -39, -35, 38]}, "seebeck_coefficient_by_axis_microvolt_per_K": {"a": {"300 K": [36, 36, 43, 36], "600 K": [51, 52, 60, 62], "900 K": [50, 51, 61, 75]}, "c": {"300 K": [63, 62, 50, -21], "600 K": [86, 85, 73, -12], "900 K": [56, 56, 56, 9]}}, "conductivity_over_relaxation_time_1e18_per_ohm_m_s": {"300 K": [38, 38, 42, 88], "600 K": [43, 43, 46, 89], "900 K": [48, 49, 51, 90]}, "conductivity_over_relaxation_time_by_axis_1e18_per_ohm_m_s": {"a": {"300 K": [56, 56, 61, 130], "600 K": [63, 63, 68, 130], "900 K": [72, 72, 76, 130]}, "c": {"300 K": [2.2, 2.2, 2.5, 3.1], "600 K": [1.8, 1.8, 2.0, 2.7], "900 K": [1.6, 1.6, 1.8, 2.4]}}, "undoped_seebeck_coefficient_microvolt_per_K": {"300 K": 36, "600 K": 51, "900 K": 50}, "undoped_seebeck_coefficient_with_scattering_by_density_of_states_microvolt_per_K": {"300 K": -44, "600 K": -54, "900 K": -40}, "undoped_seebeck_coefficient_by_axis_microvolt_per_K": {"a": {"300 K": 35, "600 K": 51, "900 K": 50}, "c": {"300 K": 63, "600 K": 86, "900 K": 56}}, "undoped_conductivity_over_relaxation_time_1e18_per_ohm_m_s": {"300 K": 38, "600 K": 42, "900 K": 48}, "undoped_conductivity_over_relaxation_time_by_axis_1e18_per_ohm_m_s": {"a": {"300 K": 56, "600 K": 63, "900 K": 72}, "c": {"300 K": 2.2, "600 K": 1.8, "900 K": 1.6}}, "undoped_carriers_of_each_sign_per_cm3": {"300 K": 1.5e+20, "600 K": 2e+20, "900 K": 2.6e+20}, "fermi_level_below_the_valence_band_top_eV": {"300 K": [0.05, 0.05, 0.07, 0.19], "600 K": [0.03, 0.03, 0.05, 0.19], "900 K": [0.01, 0.01, 0.03, 0.18]}, "conductivity_mass_in_electron_masses": {"300 K": [0.25, 0.25, 0.25, 0.32], "600 K": [0.28, 0.28, 0.29, 0.34], "900 K": [0.32, 0.32, 0.32, 0.36]}, "seebeck_mass_in_electron_masses": {"300 K": [1.7, 1.7, 1.8, 1.3], "600 K": [1.6, 1.6, 1.6, 1.3], "900 K": [1.5, 1.5, 1.4, 1.2]}, "highest_power_factor_over_relaxation_time_1e10_W_per_m_K2_s": {"300 K": 15, "600 K": 35, "900 K": 49}, "doping_at_that_power_factor_per_cm3": {"300 K": 5e+20, "600 K": 8e+20, "900 K": 1e+21}, "seebeck_coefficient_at_that_power_factor_microvolt_per_K": {"300 K": 50, "600 K": 67, "900 K": 75}, "overlap_of_these_bands_eV": 0.15}, "ground_state": {"method": "r²SCAN", "program": "dft", "energy_above_hull_meV_per_atom": 0, "magnetic_order": "none"}, "notes_on_the_results": {"notes": ["The undoped crystal's own electrons and holes change the coefficient by 10 μV/K or more up to 10²⁰ per cm³ at 300 K, up to 10²¹ at 600 K and up to 10²¹ at 900 K, and the second set's often at heavier doping and lower temperature too. Those values hang on the overlap, and on giving electrons and holes the same relaxation time. r²SCAN can close a real gap. HSE06 gives these bands no gap.", "The bands have an overlap of 0.15 eV, against an overlap of 0.17 eV without spin–orbit coupling. A narrow gap or an overlap can change much with the method, and these results with it.", "Within 0.3 eV of their top, the valence bands have maxima at a point near k = (0.09, 0, 0.02) (4 valleys), at Γ (one valley, 0.07 eV lower) and at a point near k = (0, 0, 0.29) (2 valleys, 0.11 eV lower). Here k is in the reciprocal axes of the conventional cell. Valleys with a barrier of under 15 meV between them count as one.", "If the real crystal has a gap, even HSE06 may leave it too narrow or closed, since the structure was relaxed without one, which can move the bonds that set it.", "The undoped values hang on the overlap, and the coefficient above all on the assumption that electrons and holes have the same relaxation time. At 300, 600 and 900 K the two sets disagree even in its sign, so the bands alone don't settle it.", "The values without an axis are for grains of all orientations side by side. It can conduct under 5% as well along c as it does at best, so the coefficient there is of little use, and a few carriers of the other sign can set it.", "The highest power factor is sought among the dopings of 10¹⁷ to 10²¹ per cm³ that give the coefficient the carriers' own sign, and leave the Fermi level within 0.5 eV of the overlap. At 300, 600 and 900 K its coefficient is under 100 μV/K in size, so the carriers' own conduction of heat would leave a poor thermoelectric.", "The remaining notes are on the crystal's structure and ground state.", "The ground state's bands, in r²SCAN, touch or overlap only slightly, and that functional can close a real gap."]}, "run_times": {"this_property": ["r²SCAN+SOC single point with band energies, 4 runs (6 atoms, 392 k-points): from 12 s (bands at 110 k-points) to 27 s (bands at 253 k-points) on 16 vCPUs (Intel Xeon), summing to 67 s.", "BoltzTraP2, band interpolation and Boltzmann transport (6 atoms, 6 bands, 587 irreducible k-points): 17 s on 4 vCPUs (AMD EPYC).", "BoltzTraP2, band interpolation and search for valleys (6 atoms, 6 bands, 587 irreducible k-points): 15 s on 4 vCPUs (AMD EPYC).", "Together these used 20 vCPU-minutes."]}}